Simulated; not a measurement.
{"property": "hyperfine couplings of a paramagnetic defect, as ESR and ENDOR would see them", "host": "4H-SiC", "formula": "SiC", "defect": "Be on a site of Si next to Ga on a site of Si", "symbol": "Be_Si–Ga_Si", "charge": 0, "spin_S": "1/2", "lies_on": "the hexagonal site of Si and the hexagonal site of Si", "method": "Every coupling is calculated by DFT, and not measured, in the plane-wave PAW program VASP 6.6.1 (a patched build), with the tensors as in Szász, Hornos, Marsman and Gali (Phys. Rev. B 88, 075202). Each is under its method's name: the screened hybrid HSE06; DD-PBE0, an unscreened hybrid with a share of 1/ε∞ = 0.151 of exact exchange (with ε∞ from r²SCAN in our DFT code); the meta-GGA r²SCAN; or the GGA PBEsol. With less exact exchange a trapped carrier tends to spread further. The cell has 160 sites, on r²SCAN's lattice from our DFT code, with the Γ point alone, a cutoff of 405 eV and the PAW files Be_sv, C, Ga_d_GW and Si_GW. The starting structure and the spin came from an earlier search over sites, shapes and spins, in r²SCAN and HSE06 in our DFT code. HSE06 relaxed it at that spin, aiming at forces under 0.05 eV/Å. Each method was then made self-consistent at that one structure and spin, from HSE06's orbitals. To show the one k-point's error, which is probably smaller in the hybrids, PBEsol was also run on a 2×2×2 Monkhorst–Pack mesh. The contact term includes VASP's perturbative term for the core's polarisation at C, which VASP finds with a GGA's potential in every method. It leaves out the frozen core's polarisation at Ga and Si. The calculation is scalar-relativistic, with no spin–orbit coupling, and so has no g shift and no orbital term. It has no vibrations either. Nuclear spins, moments and abundances are from EasySpin's table, after Stone (IAEA INDC(NDS)-0658 and 0650).", "lab_check": "For nuclei other than transition-metal guests' own, the method passed its check against 73 measured couplings of 45 centres: HSE06's median error in a coupling's size was 7%, with 65 within 30%. DD-PBE0's was 7%, r²SCAN's 10% and PBEsol's 19%. HSE06's median error in 16 measured quadrupole couplings' sizes was 8%, and 58 of 71 centres had the point group of their source's model. Signs weren't checked, and many of the measured values were read from abstracts or from others' tables. Another 8 measured centres have no finished calculation.", "known_error": "In tests in HSE06 on a few centres, the largest coupling of the atom with the most spin changed by up to 7% in a cell twice as large (5 centres, in SiC, AlN, Si₃N₄ and HfO₂), by up to 3% with a higher cutoff and finer grids (9 centres), and by under 1% when relaxed further (10). In the first two of those tests, weaker couplings changed by up to 11% and 6%. All of those were at the Γ point. For five more centres in smaller cells of InGaZnO₄, In₂O₃ and ZnO, three of them at a mean-value point, the higher cutoff and finer grids changed none by over 4%. In narrower gaps the spin reaches further, and the errors are larger: for Se⁺ in Si, in PBEsol, 512 sites on a mesh changed the nearest Si's coupling by about 20%, and a weaker one by over a factor of two. Each PAW file was tested on a few small radicals or free ions, against all-electron X2C in PySCF in the same functional, with the coupling's operator by our own code. Each isotope below has VASP's error in a for the worst test with s-like spin, and for the worst with pure p or d spin, whose a comes from polarisation alone, where there was such a test. Those errors are percentages of the all-electron HSE06 value, and a positive one lies on the side away from zero. With p or d spin, much of r²SCAN's and PBEsol's difference from HSE06 in a is this error in the core's treatment, so b and the atoms' spins compare the functionals more fairly. The field gradients weren't tested in that way. Quadrupole couplings of B, Zn, Ga, Ge and In may be somewhat off. Searching 61 defects again, with three times the random moves, found a lower state at 7 of their 183 stable charges (4%).", "definitions": "Couplings are for H = S·A·I, with the state's whole spin S, and include the sign of the isotope's magnetic moment. The isotropic part a is the contact term. The axial part b is half of the dipolar principal value of largest size, so an axial tensor has a + 2b along its axis and a − b across it. At g = 2, 28.0 MHz splits a line by 1 mT. Vzz is the electric field gradient's principal value of largest size, and η is |Vxx − Vyy|/|Vzz|. In the methods other than HSE06, b and Vzz are from the principal values whose axes lie nearest to HSE06's. An atom's spin is the net spin, in electrons, of all the space that is nearer to it than to any other atom, so a vacancy's is shared among its neighbours. The parts by angular momentum are those within its PAW sphere, which misses much of a diffuse orbital and can take in some of a neighbour's. Places are in Å from the defect's middle. They and the axes are in the Cartesian frame of the primitive cell below. A small v is a vacancy.", "notes": ["Another state, with S = 3/2, was relaxed too, and in HSE06 lies 0.18 eV above this one.", "Its relaxation ended with a force of 0.12 eV/Å.", "In HSE06 21% of the net spin lies on the half of the cell's atoms that are furthest from the defect and from its main spins, so its couplings probably depend on the cell's size.", "The quadrupole coupling of Be may be somewhat too large, through its PAW file.", "In r²SCAN the a of Be is a little rough. "], "structure_in_HSE06": {"in_words": "One Be lies on a 4-fold site of Si, with 4 C at 1.78 to 2.16 Å. One Ga lies on a 4-fold site of Si, with 4 C at 1.97 to 2.09 Å. Those two atoms are 2.90 Å apart.", "atoms_as_element_x_y_z_spin": ["Be 0.75 -1.24 0.05 0.03", "Ga -0.75 1.24 -0.05 0.00", "C 0.74 -1.40 1.82 0.03", "C -0.79 -0.71 -0.79 0.06", "C 2.30 -0.50 -0.72 0.17", "C -0.80 1.26 1.92 0.01", "C 0.83 2.20 -0.75 0.04", "C -2.43 2.18 -0.76 0.03", "C 0.70 -3.24 -0.76 0.03"]}, "spin_on_all_atoms_by_element": {"HSE06": {"Be": 0.03, "C": 0.95, "Ga": 0.0, "Si": 0.02}, "DD-PBE0": {"Be": 0.03, "C": 0.93, "Ga": 0.0, "Si": 0.04}, "r²SCAN": {"Be": 0.02, "C": 0.95, "Ga": 0.0, "Si": 0.02}, "PBEsol": {"Be": 0.02, "C": 0.9, "Ga": 0.01, "Si": 0.08}, "PBEsol on the mesh": {"Be": 0.03, "C": 0.87, "Ga": 0.01, "Si": 0.09}}, "isotopes": {"⁶⁹Ga": {"I": "3/2", "γ/2π_MHz/T": 10.248, "Q_barn": 0.171, "natural_abundance_percent": 60.108, "tests_on_radicals": {"with s-like spin": {"all_electron_a_in_HSE06_MHz": 1783, "VASP's_error_percent": {"HSE06": -1, "r²SCAN": -3, "PBEsol": 0}}, "with pure p spin": {"all_electron_a_in_HSE06_MHz": -310, "VASP's_error_percent": {"HSE06": 22, "r²SCAN": 31, "PBEsol": 5}}, "VASP's_error_in_b_in_HSE06_percent": -2}}, "⁹Be": {"I": "3/2", "γ/2π_MHz/T": -5.983, "Q_barn": 0.0529, "natural_abundance_percent": 100.0, "tests_on_radicals": {"with s-like spin": {"all_electron_a_in_HSE06_MHz": -180, "VASP's_error_percent": {"HSE06": 0, "r²SCAN": -8, "PBEsol": 1}}, "VASP's_error_in_b_in_HSE06_percent": -4}}, "¹³C": {"I": "1/2", "γ/2π_MHz/T": 10.708, "natural_abundance_percent": 1.07, "tests_on_radicals": {"with s-like spin": {"all_electron_a_in_HSE06_MHz": 288, "VASP's_error_percent": {"HSE06": 1, "r²SCAN": 9, "PBEsol": 5}}, "with pure p spin": {"all_electron_a_in_HSE06_MHz": 83.2, "VASP's_error_percent": {"HSE06": 5, "r²SCAN": 40, "PBEsol": 19}}, "VASP's_error_in_b_in_HSE06_percent": 3}}, "²⁹Si": {"I": "1/2", "γ/2π_MHz/T": -8.465, "natural_abundance_percent": 4.6832, "tests_on_radicals": {"with s-like spin": {"all_electron_a_in_HSE06_MHz": -416, "VASP's_error_percent": {"HSE06": 1, "r²SCAN": -5, "PBEsol": 2}}, "with pure p spin": {"all_electron_a_in_HSE06_MHz": -145, "VASP's_error_percent": {"HSE06": 3, "r²SCAN": -15, "PBEsol": 8}}, "VASP's_error_in_b_in_HSE06_percent": -1}}}, "about_the_shells": "No symmetry was imposed on the runs. The approximate point group has those of the crystal's operations that keep the nearby atoms within 0.07 Å (0.2 Å in a flexible network, if its bonds match), and the main spins and their couplings within 15%, in HSE06 or on a mesh if one was run. Spins and tensors are averaged over it, since the supercell and its k-point often have less symmetry than the defect. Where they split like nuclei by more than that, the group found is too low. A shell is the nuclei of one element that lie about as far from the defect's middle and whose principal values match within about 5% of the largest, by symmetry or by chance. Its values are their mean, and its place, neighbours and axis are those of one of them. Only the defect's own atoms, those with the most spin and the most strongly coupled are given, and none that lies nearly as close to the defect's image in the next cell. The values are for one frozen structure, whose spin can be gathered on fewer atoms than ESR finds. A real centre that hops or tunnels between like distortions shows their average, and one on another of the host's sites may differ.", "approximate_point_group": "C1", "shells": [{"nucleus": "⁶⁹Ga", "count": 1, "role": "the defect's own", "place_Å": "-0.75 1.24 -0.05", "from_the_nearest_atom_with_the_most_spin_Å": 3.57, "neighbours": "4 C at 1.97 to 2.09 Å", "spin_on_each_atom": {"HSE06": 0.002, "DD-PBE0": 0.004, "r²SCAN": 0.004, "PBEsol": 0.005, "PBEsol on the mesh": 0.008}, "spin_in_its_sphere_in_HSE06": {"s": -0.002, "p": 0.004, "d": 0.004}, "isotropic_a_MHz": {"HSE06": -36.4, "DD-PBE0": -32.7, "r²SCAN": -32.3, "PBEsol": -19.8, "PBEsol on the mesh": -19.5}, "axial_b_MHz": {"HSE06": 5.4, "DD-PBE0": 5.17, "r²SCAN": 4.83, "PBEsol": 4.54, "PBEsol on the mesh": 4.13}, "principal_values_in_HSE06_MHz": [-43.8, -39.8, -25.6], "axis_of_b_in_HSE06": "0.91 0.24 -0.34", "quadrupole_coupling_eQVzz/h_MHz": {"HSE06": 37.7, "DD-PBE0": 36.2, "r²SCAN": 34.2, "PBEsol": 32.4, "PBEsol on the mesh": 31.2}, "η_in_HSE06": 0.56}, {"nucleus": "⁹Be", "count": 1, "role": "the defect's own", "place_Å": "0.75 -1.24 0.05", "from_the_nearest_atom_with_the_most_spin_Å": 1.89, "neighbours": "3 C at 1.78 to 1.89 Å", "spin_on_each_atom": {"HSE06": 0.032, "DD-PBE0": 0.027, "r²SCAN": 0.023, "PBEsol": 0.022, "PBEsol on the mesh": 0.031}, "spin_in_its_sphere_in_HSE06": {"s": -0.001, "p": 0.021}, "isotropic_a_MHz": {"HSE06": 1.36, "DD-PBE0": 0.9, "r²SCAN": 1.33, "PBEsol": 0.55, "PBEsol on the mesh": 0.18}, "axial_b_MHz": {"HSE06": -1.01, "DD-PBE0": -0.83, "r²SCAN": -0.72, "PBEsol": -0.61, "PBEsol on the mesh": -0.77}, "principal_values_in_HSE06_MHz": [2.6, 2.13, -0.66], "axis_of_b_in_HSE06": "0.90 0.32 -0.30", "quadrupole_coupling_eQVzz/h_MHz": {"HSE06": 1.27, "DD-PBE0": 1.27, "r²SCAN": 1.23, "PBEsol": 1.22, "PBEsol on the mesh": 1.2}, "η_in_HSE06": 0.69}, {"nucleus": "¹³C", "count": 1, "role": "the one with the most spin in HSE06", "place_Å": "2.30 -0.50 -0.72", "neighbours": "3 Si at 1.85 to 1.87 Å and 1 Be at 1.89 Å", "spin_on_each_atom": {"HSE06": 0.169, "DD-PBE0": 0.137, "r²SCAN": 0.122, "PBEsol": 0.098, "PBEsol on the mesh": 0.121}, "spin_in_its_sphere_in_HSE06": {"s": 0.006, "p": 0.098}, "isotropic_a_MHz": {"HSE06": 17.7, "DD-PBE0": 12.7, "r²SCAN": 18.3, "PBEsol": 8.23, "PBEsol on the mesh": 10.9}, "core's_part_of_a_in_HSE06_MHz": -20.0, "axial_b_MHz": {"HSE06": 17.3, "DD-PBE0": 14.1, "r²SCAN": 12.7, "PBEsol": 9.81, "PBEsol on the mesh": 11.9}, "principal_values_in_HSE06_MHz": [52.4, 0.47, 0.18], "axis_of_b_in_HSE06": "0.84 0.49 -0.22"}, {"nucleus": "¹³C", "count": 1, "place_Å": "-0.79 -0.71 -0.79", "from_the_nearest_atom_with_the_most_spin_Å": 3.1, "neighbours": "1 Be at 1.83 Å, 2 Si at 1.84 to 1.86 Å and 1 Ga at 2.09 Å", "spin_on_each_atom": {"HSE06": 0.057, "DD-PBE0": 0.058, "r²SCAN": 0.064, "PBEsol": 0.057, "PBEsol on the mesh": 0.079}, "spin_in_its_sphere_in_HSE06": {"s": 0.002, "p": 0.036}, "isotropic_a_MHz": {"PBEsol": 5.69, "PBEsol on the mesh": 9.41}, "core's_part_of_a_in_HSE06_MHz": -7.57, "axial_b_MHz": {"HSE06": 7.84, "DD-PBE0": 6.97, "r²SCAN": 6.77, "PBEsol": 5.76, "PBEsol on the mesh": 6.48}, "principal_values_in_HSE06_MHz": [22.0, -3.07, 0.01], "axis_of_b_in_HSE06": "1.00 -0.01 -0.04"}, {"nucleus": "¹³C", "count": 1, "place_Å": "3.83 2.16 -0.71", "from_the_nearest_atom_with_the_most_spin_Å": 3.06, "neighbours": "4 Si at 1.87 to 1.91 Å", "spin_on_each_atom": {"HSE06": 0.063, "DD-PBE0": 0.055, "r²SCAN": 0.051, "PBEsol": 0.043, "PBEsol on the mesh": 0.049}, "spin_in_its_sphere_in_HSE06": {"s": 0.002, "p": 0.039}, "isotropic_a_MHz": {"HSE06": 7.95, "DD-PBE0": 6.29, "r²SCAN": 9.79, "PBEsol": 4.49, "PBEsol on the mesh": 6.31}, "core's_part_of_a_in_HSE06_MHz": -7.96, "axial_b_MHz": {"HSE06": 6.91, "DD-PBE0": 6.08, "r²SCAN": 5.62, "PBEsol": 4.62, "PBEsol on the mesh": 5.0}, "principal_values_in_HSE06_MHz": [21.8, 1.08, 0.98], "axis_of_b_in_HSE06": "0.83 0.51 -0.21"}, {"nucleus": "²⁹Si", "count": 1, "place_Å": "2.27 1.26 -0.07", "from_the_nearest_atom_with_the_most_spin_Å": 1.87, "neighbours": "4 C at 1.85 to 1.91 Å", "spin_on_each_atom": {"HSE06": 0.003, "DD-PBE0": 0.004, "r²SCAN": 0.002, "PBEsol": 0.005, "PBEsol on the mesh": 0.007}, "spin_in_its_sphere_in_HSE06": {"s": -0.002, "p": -0.002, "d": 0.008}, "isotropic_a_MHz": {"HSE06": 19.8, "DD-PBE0": 15.2, "r²SCAN": 14.7, "PBEsol": 7.78, "PBEsol on the mesh": 7.5}, "axial_b_MHz": {"HSE06": -1.1, "DD-PBE0": -0.87, "r²SCAN": -0.72, "PBEsol": -0.59, "PBEsol on the mesh": -0.77}, "principal_values_in_HSE06_MHz": [21.4, 20.4, 17.6], "axis_of_b_in_HSE06": "0.56 0.76 0.33"}, {"nucleus": "²⁹Si", "count": 1, "place_Å": "3.79 -1.40 -0.07", "from_the_nearest_atom_with_the_most_spin_Å": 1.85, "neighbours": "4 C at 1.85 to 1.91 Å", "spin_on_each_atom": {"HSE06": 0.002, "DD-PBE0": 0.002, "r²SCAN": 0.002, "PBEsol": 0.004, "PBEsol on the mesh": 0.005}, "spin_in_its_sphere_in_HSE06": {"s": -0.002, "p": -0.001, "d": 0.005}, "isotropic_a_MHz": {"HSE06": 14.6, "DD-PBE0": 11.1, "r²SCAN": 10.8, "PBEsol": 5.93, "PBEsol on the mesh": 5.54}, "axial_b_MHz": {"HSE06": -0.83, "DD-PBE0": -0.73, "r²SCAN": -0.66, "PBEsol": -0.6, "PBEsol on the mesh": -0.79}, "principal_values_in_HSE06_MHz": [15.9, 15.0, 12.9], "axis_of_b_in_HSE06": "0.96 -0.23 0.17"}, {"nucleus": "²⁹Si", "count": 1, "place_Å": "2.25 -0.51 -2.58", "from_the_nearest_atom_with_the_most_spin_Å": 1.86, "neighbours": "4 C at 1.86 to 1.90 Å", "spin_on_each_atom": {"HSE06": -0.001, "DD-PBE0": 0.0, "r²SCAN": -0.001, "PBEsol": 0.002, "PBEsol on the mesh": 0.002}, "spin_in_its_sphere_in_HSE06": {"s": -0.001, "p": -0.003, "d": 0.004}, "isotropic_a_MHz": {"HSE06": 13.2, "DD-PBE0": 10.2, "r²SCAN": 10.3, "PBEsol": 6.12, "PBEsol on the mesh": 6.82}, "axial_b_MHz": {"HSE06": 0.24, "DD-PBE0": 0.19, "r²SCAN": 0.21, "PBEsol": 0.14, "PBEsol on the mesh": 0.15}, "principal_values_in_HSE06_MHz": [13.7, 13.1, 12.8], "axis_of_b_in_HSE06": "0.74 0.36 0.57"}], "agreement_between_methods": {"about": "Each is against HSE06. The overlap is 1 − Σ|s − s′|/Σ(|s| + |s′|) over all atoms, and is 1 where their spins are the same. The counts and the mean are over the shells above that have a principal value of 5 MHz or more in HSE06, and the mean is of the changes' sizes, in the principal value whose axis lies nearest to that of HSE06's largest.", "DD-PBE0": {"overlap_of_the_atoms'_spins": 0.94, "shells_with_the_same_sign_of_a": "7 of 7", "same_strongest_shell": true, "mean_change_in_the_largest_principal_value_percent": 18}, "r²SCAN": {"overlap_of_the_atoms'_spins": 0.9, "shells_with_the_same_sign_of_a": "7 of 7", "same_strongest_shell": true, "mean_change_in_the_largest_principal_value_percent": 17}, "PBEsol": {"overlap_of_the_atoms'_spins": 0.85, "shells_with_the_same_sign_of_a": "7 of 7", "same_strongest_shell": true, "mean_change_in_the_largest_principal_value_percent": 46}}, "host_crystal": {"space_group": "P6_3mc", "primitive_cell_Å": ["3.0779 0.0000 0.0000", "-1.5390 2.6655 0.0000", "0.0000 0.0000 10.0772"], "supercell_matrix": [[0, 4, 0], [2, -1, -1], [-5, -2, 0]], "nearest_image_Å": 12.3}, "run_times": ["a rough start in PBEsol or PBEsol+U, an HSE06 relaxation, and the couplings in HSE06 and then in the three other methods, and in PBEsol on a mesh, in VASP (160 atoms): 33,896 s on 16 vCPUs (Intel Xeon).", "a rough start in PBEsol or PBEsol+U and an HSE06 relaxation of the other state, in VASP (160 atoms): 10,193 s on 16 vCPUs (AMD EPYC)."]}